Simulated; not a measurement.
{"formula": "NaRuF6", "space_group": "R-3", "property": "electric field gradients and quadrupole couplings", "method": {"name": "r²SCAN", "program": "dft", "known_error": "In our tests on 74 crystals, none a known magnet or with a U, 83 quadrupole couplings lay typically 10% from the measured ones, but small ones can be far off, and in four salts with nearly degenerate d orbitals Fe's Mössbauer splittings were mostly 1.6 to 3 times too large."}, "notes": ["The gradients are for atoms at rest. Vzz is the tensor's principal value of largest size. A coupling is the size of eQVzz/h, for the isotope's tabulated quadrupole moment Q (Stone, IAEA, INDC(NDS)-0833, 2021).", "The gradients are those of the magnetic state, whose order, uneven filling of the orbitals or slight distortion can give a site a gradient or an asymmetry that the structure's symmetry forbids. Where it makes a site's atoms differ, the largest is given. An NQR line leaves out the hyperfine field of that order, which would split it.", "The remaining notes are on the crystal's structure and ground state.", "r²SCAN can choose the wrong magnetic order, or give one to a crystal that really has none."], "caution": "The crystal's structure or ground state is in some doubt; see the notes after the results.", "structure": {"cell": {"a": 5.233, "c": 14.731}, "sites": [["Na", "3a", 0, 0, 0], ["Ru", "3b", 0, 0, 0.5], ["F", "18f", -0.0119, 0.2843, 0.4264]], "relaxed_in": "r²SCAN", "starting_structure": "a guess, made by putting other elements into another crystal's structure, and relaxing or resizing it with learned potentials"}, "values": {"sites": {"Na": {"Vzz_1e21_V_per_m2": -0.24, "asymmetry": 0.0, "Vzz_axis": "along c", "isotope": "23Na", "quadrupole_coupling_size_MHz": 0.606, "highest_NQR_line_MHz": 0.303}, "Ru": {"Vzz_1e21_V_per_m2": -0.45, "asymmetry": 0.03, "isotope": "101Ru", "quadrupole_coupling_size_MHz": 4.96, "highest_NQR_line_MHz": 1.49}, "F": {"Vzz_1e21_V_per_m2": 14.1, "asymmetry": 0.04}}}, "ground_state": {"method": "r²SCAN", "program": "dft", "energy_above_hull_meV_per_atom": 0, "magnetic_order": "antiferromagnetic"}, "notes_on_the_results": {"notes": ["The remaining notes are on the crystal's structure and ground state.", "Without a U, the gap in r²SCAN of a compound with moments on an open d shell can be several times too narrow.", "The ground state leaves out spin–orbit coupling, which is strong on Ru, and can change or remove the moments, and with them the order and any gap."]}, "run_times": {"this_property": ["r²SCAN single point with electric field gradients (16 atoms, 200 k-points, spin-polarised): 25 s on 16 vCPUs (AMD EPYC)."]}}